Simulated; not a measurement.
{"formula": "AgSnO(AsO4)", "space_group": "C2/c", "property": "point defect", "of": {"defect": "Dy on Ag's site"}, "method": {"name": "HSE06 supercell at one k-point, with the atoms held where r²SCAN left them after a search in PBEsol, and corrected for its size, with the 4f electrons of Dy held in the core, as many as Dy³⁺ has", "program": "VASP 6.6.1, with our DFT code for the band gap and the permittivities, and pydefect 0.10.1 for the correction", "known_error": "This sort of defect wasn't checked systematically, but donors' levels deeper than 0.1 eV were 0.3 eV from measured ones on average, and anion vacancies' 0.5 eV; any level at which the 4f shell of Dy gains or loses an electron is missing, and so is any charge that needs one."}, "notes": ["Charges from +2 to 0 were calculated, in a supercell of 80 atoms whose images lie 10.4 Å apart. There, at one mean-value k-point, away from Γ, VASP relaxed ten defect structures with PBEsol, and then, with r²SCAN, the best at each charge that the defect held. A relaxation stops, often at its first step in the second functional, once it is predicted to gain under 4 meV more in the first or 8 meV in the second, and that gain is counted. One that runs out of steps may have up to 50 meV left. The size correction (after Kumagai and Oba) uses a static permittivity of 9.2 to 11.6 by axis.", "Only the nearest neighbours are listed, so longer bonds may be left out.", "A shallow level's depth isn't the hybrid's own, since the model takes its mass and permittivity from the study in r²SCAN.", "The remaining notes are on the crystal's structure and ground state.", "r²SCAN puts Cu's and Ag's filled d levels too high, so such a compound's gap is typically 0.8 to 1.5 eV too narrow, and can close."], "caution": "Some of these results are doubtful; see the notes after them.", "values": {"host_band_gap_eV": 2.3, "stable_charges": [2, 1, 0], "further_charges_may_be_stable": true, "transition_levels": [{"charges": "+2/+1", "above_valence_band_eV": 2.13, "below_conduction_band_eV": 0.17, "kind": "shallow donor"}, {"charges": "+1/0", "above_valence_band_eV": 2.25, "below_conduction_band_eV": 0.04, "kind": "shallow donor"}]}, "structure": {"cell": {"a": 6.998, "b": 9.05, "c": 7.32, "beta": 114.95}, "sites": [["Ag", "4e", 0, 0.3321, 0.25], ["Sn", "4a", 0, 0, 0], ["As", "4e", 0, 0.6819, 0.25], ["O", "4e", 0, 0.0788, 0.25], ["O", "8f", 0.1032, 0.2114, 0.6235], ["O", "8f", 0.1838, 0.4315, 0.9159]], "relaxed_in": "r²SCAN", "starting_structure": "a calculated one from the Alexandria database"}, "ground_state": {"method": "r²SCAN", "program": "our DFT code", "energy_above_hull_meV_per_atom": 2, "magnetic_order": "none"}, "notes_on_the_results": {"notes": ["VASP then ran HSE06 on two of the defect's structures and on the perfect cell, with the atoms held. Those are the states that were stable in r²SCAN or might become so, and the hybrid hasn't tested any other charge. The valence-band top is the perfect cell's highest level, moved by r²SCAN's step from its k-point to the true top, and the gap of 2.3 eV is HSE06's by our DFT code. These values leave out spin–orbit coupling, which narrows the ground state's gap by 0.05 eV.", "As the Fermi level rises through the gap, the defect's charge goes from +2 to +1, then 0. (+2/+1) is shallow: no deeper state of its electron was found, and a hydrogen-like model with a calculated band mass of 0.32 free-electron masses binds it by roughly 0.17 eV. (+1/0) is shallow: no deeper state of its electron was found, and a hydrogen-like model with a calculated band mass of 0.32 free-electron masses binds it by roughly 0.043 eV. No negative state was found to be stable in the gap.", "Counting from the valence-band top, the study from r²SCAN's energies, in the same gap, has (+2/+1) shallow, about 0.17 eV from the conduction-band bottom by a hydrogen-like model; (+1/0) shallow, about 0.043 eV from the conduction-band bottom by a hydrogen-like model.", "At a charge of +2, it has 7 O at 2.20 to 2.40 Å, where Ag had 7 O at 2.29 to 2.74 Å.", "In HSE06 some of the charge is in a band at a charge of +1, so that state is left out.", "The 4f electrons of Dy are held in the core, so any band edge, level or trapping that they would bring is left out. No run was made at a negative charge, since the search stops where PBEsol shows no level of the defect's own for more electrons, so such a state isn't ruled out.", "These further numbers aren't settled. A state at a charge of +1 isn't counted, since some of the charge is in a band. If it is counted, then by HSE06's own states, at +2 and +1, (+2/+1) lies 0.09 eV inside the conduction band. The energy of so spread an electron depends on the cell. At its one k-point, the perfect crystal's lowest empty level lies 0.59 eV above the conduction-band bottom, and the electron gains up to 0.12 eV by exchange with itself."]}, "run_times": {"this_property": ["Our DFT code, r²SCAN single point (16 atoms, 45 k-points): 6 s on 4 vCPUs (AMD EPYC).", "Our DFT code, HSE06 single point with band energies (16 atoms, 84 k-points, bands at 2 k-points): 1.9 min on 16 vCPUs (AMD EPYC).", "Our DFT code, r²SCAN single point with band energies (16 atoms, 100 k-points, bands at 4 k-points): 13 s on 4 vCPUs (AMD EPYC).", "Our DFT code, r²SCAN DFPT Γ-point phonons, permittivity and Born charges with their ground state (16 atoms, 120 k-points, further k-points of its own for the field's response): 1.8 min on 16 vCPUs (AMD EPYC).", "pydefect, finite-size charge corrections, 9 runs: 2 to 3 s each on 4 vCPUs (AMD EPYC), summing to 22 s.", "Its runs, timed or not, include those on the perfect crystal, and the semilocal search for the defect's structures."]}}